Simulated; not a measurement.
{"title": "Br* + H* → HBr(g), at facing atoms of two dimer rows (Ge–Br and Sn–H) on otherwise H-covered Ge(001)-2×1", "sort": "recombinative desorption", "process": "epitaxy on Ge from the vapour, or its doping, pretreatment or contamination", "equation": "Br* + H* → HBr(g)", "surface": "H-covered Ge(001)-2×1: rows of dimers, eight to a cell. Each dangling bond bears H, except at the reacting site. The site is facing atoms of two dimer rows (Ge and Sn), of which the first bears Br and the second H. In the equation, * marks a group on the surface.", "series": [{"series": "recombinative desorption, as the reaction changes (crystal: Ge; face: (001)-2×1; cover of the other sites: H; site: facing atoms of two dimer rows; site's atoms: Ge and Sn)", "what_changes": "the reaction", "here": "Br* + H* → HBr(g), at facing atoms of two dimer rows (Ge–Br and Sn–H)"}, {"series": "recombinative desorption, as the site's atoms change (reaction: Br* + H* → HBr(g); crystal: Ge; face: (001)-2×1; cover of the other sites: H; site: facing atoms of two dimer rows)", "what_changes": "the site's atoms", "here": "at facing atoms of two dimer rows (Ge–Br and Sn–H)"}, {"series": "recombinative desorption, as the site changes (reaction: Br* + H* → HBr(g); crystal: Ge; face: (001)-2×1; cover of the other sites: H; site's atoms: Ge and Sn)", "what_changes": "the site", "here": "at facing atoms of two dimer rows (Ge–Br and Sn–H)"}, {"series": "recombinative desorption, as the cover of the other sites changes (reaction: Br* + H* → HBr(g); crystal: Ge; face: (001)-2×1; at facing atoms of two dimer rows (Ge–Br and Sn–H))", "what_changes": "the cover of the other sites", "here": "H"}], "method": {"slab": "The slab has 7 atomic layers, and was built at the bulk's r²SCAN+rVV10 lattice constants. Its lowest two layers are held, as is the underside's ending of H. The top's reconstruction and cover were chosen, and weren't tested against others. For this record DFT relaxed all but the 64 held atoms of the slab's 160 (SnGe₁₁₁H₄₇Br), in a periodic cell of 16.00 by 16.00 Å at 90° (2.56 nm²) that is 25 Å high.", "dft": "Plane-wave PAW DFT in our DFT code, with a cutoff of 510 eV (around which the plane waves fade out), the single k-point (0.25, 0.25), Gaussian smearing of 0.02 eV and a dipole correction. Each gas is one molecule in a box, at the same cutoff. Structures were converged on r²SCAN+rVV10's own forces, to 0.03 eV/Å unless a doubt says otherwise, by our optimiser, in which a learned potential only chooses the next point. Each energy is then a single point with a search for lower electronic states, magnetic ones included. The values in HSE06-D3(BJ), rev-vdW-DF2 and RPBE are such single points on r²SCAN+rVV10's structures, and not those methods' own minima or saddles. RPBE has no dispersion term, so can put a state that dispersion binds, as it does a large adsorbed molecule, far too high. The values on a finer k-mesh are single points on the same structures.", "search": "Paths were searched with the potential PET-MAD (PET-MAD-S 1.6, learned from r²SCAN without spin), with D3(BJ) added. From 1 choice of reacting atoms it relaxed 95 poses with the bonds half made, tried to climb from 1 of them to saddles, and drove the bonds from 10 other starts, and found 11 paths, repeats included. One of the lowest paths was then tried in DFT. A lower path, or another reaction altogether, may exist.", "zero_point_terms": "They are harmonic, from the vibrations of 12 atoms at and around the reacting bonds, with all the others held. Each is for r²SCAN+rVV10's own states, and needn't suit a method whose value is between others."}, "known_errors": ["This sort of step missed our check against measurements. Against 6 measured barriers to the desorption of H₂ from Si, Ge and diamond, and of HCl and HBr from Ge, with zero-point terms added and the lowest of our mechanisms for each, r²SCAN+rVV10 was off by 0.33 eV on average (15% of their mean size), and too high in 4. On the same structures the error was 0.34 eV (15%) in HSE06-D3(BJ), 0.43 eV (19%) in rev-vdW-DF2, 0.49 eV (21%) in RPBE. Of 8 differences over 0.3 eV between those cases, r²SCAN+rVV10 had the right sign in 8, and was off by 0.63 eV (39%) on average. Most of the references rest on desorption peaks with an assumed prefactor, and are uncertain by about 15%. The largest misses, on diamond, are each for one mechanism. ", "In 94 random steps of this kind, a second search with two to four times the tries found a path more than 0.1 eV lower, or one with no barrier, in 6, where barriers averaged 1.0 eV. Six slower ones hadn't ended, and neither search can find a mechanism that wasn't among its routes.", "On our structures, mostly of non-metals, VASP's single points repeated 133 of r²SCAN+rVV10's barriers to 0.008 eV on average (1% of their mean size), and 159 reaction energies to 0.012 eV (1%). A finer k-mesh moved such values by under 0.01 eV on average (under 1%), and by 0.17 eV at most.", "Energies are electronic ones, extrapolated to no smearing, with no zero-point, thermal or entropy terms and no spin–orbit coupling. They hold for this slab and coverage, and the slab's size wasn't varied for this case."], "doubts": ["Some of these results are doubtful; see the notes after them."], "reacting_bonds": {"site_and_mechanism": "the two groups join and leave", "bonds_to_form": ["Br160–H159"], "bonds_to_break": ["Sn10–H159"], "bonds_free_to_break_or_stay": ["Ge11–Br160"]}, "outcome": "No saddle was found. The atoms were dragged into the product's bonding, and fell out of it when they were let go. So as far as it was followed, the step needs only the rise to the products apart. The rest of the way to the gas wasn't calculated.", "values": [{"quantity": "rise with no saddle", "definition": "The energy of the products apart less that of the surface before the step. r²SCAN+rVV10 found no saddle on the way. The other methods didn't test for one.", "eV": {"r²SCAN+rVV10": 2.24, "HSE06-D3(BJ)": 2.34, "rev-vdW-DF2": 2.05, "RPBE": 1.73, "r²SCAN+rVV10 on a finer k-mesh": 2.25}, "agreement": "The slab's 3 methods with dispersion span 0.29 eV, or 13% of r²SCAN+rVV10's value.", "zero_point_term_to_add_eV": {"r²SCAN+rVV10": -0.04}}, {"quantity": "reaction energy", "definition": "The energy of the products apart less that of the surface before the step. It's negative where the step releases energy. The surface after is the lowest of 3 relaxed forms.", "eV": {"r²SCAN+rVV10": 2.24, "HSE06-D3(BJ)": 2.34, "rev-vdW-DF2": 2.05, "RPBE": 1.73, "r²SCAN+rVV10 on a finer k-mesh": 2.25}, "agreement": "The slab's 3 methods with dispersion agree on the sign, and span 0.29 eV, or 13% of r²SCAN+rVV10's value. RPBE, without dispersion, has the same sign as r²SCAN+rVV10.", "zero_point_term_to_add_eV": {"r²SCAN+rVV10": -0.04}}], "states": {"about": "All of these are r²SCAN+rVV10's, unless a key names another method. An atom's number is its place in the cell, and a bonded neighbour is any atom within about 1.3 times the sum of the covalent radii, which at a saddle can be a mere contact. Energies count from the surface before the step, with any arriving gas far away. Stiff vibrations are the harmonic ones above 1300 cm⁻¹, of the atoms around the reacting bonds alone. Bader's charges are left out where their basins were doubtful, and on a slab with covalent bonds between like atoms, where their signs can mislead. Löwdin's are on another scale, and are too positive by the electrons that their orbitals miss, as their mean shows. Atoms' moments are Hirshfeld's. A slab's gap and edges are those of the whole thin slab at its k-points, surface states and underside included, so they aren't the material's own. Those points omit Γ, so they can overstate even the slab's gap, and serve only to compare states. Where a molecule has no bound empty level, its LUMO is a state of its box. The dipole is the whole cell's, and is positive where its positive end is on top.", "in_order": [{"state": "the surface before the step", "is": "a minimum", "energy_eV": 0.0, "lengths_Å": {"Br160–H159": 4.04, "Sn10–H159": 1.72, "Ge11–Br160": 2.35}, "stiff_vibrations_per_cm": [1866, 2052, 2063], "bonded_neighbours_Å": {"Sn10": "H159 1.72, Ge26 2.61, Ge22 2.61, Ge9 2.67", "Ge11": "Br160 2.35, Ge23 2.45, Ge27 2.45, Ge12 2.51", "H159": "Sn10 1.72", "Br160": "Ge11 2.35"}, "loewdin_charges_e": {"Sn10": 0.35, "Ge11": 0.24, "H159": -0.06, "Br160": -0.23, "mean of all atoms": 0.03}, "gap_eV": {"r²SCAN+rVV10": 1.78, "HSE06-D3(BJ)": 2.17}, "band_edges_from_the_vacuum_eV": {"r²SCAN+rVV10": {"highest_filled": -5.25, "lowest_empty": -3.48}, "HSE06-D3(BJ)": {"highest_filled": -5.43, "lowest_empty": -3.27}}, "dipole_e_Å": -0.01}, {"state": "the path's start", "is": "a minimum", "energy_eV": 0.0, "lengths_Å": {"Br160–H159": 4.05, "Sn10–H159": 1.72, "Ge11–Br160": 2.35}}, {"state": "the path's end", "is": "no minimum, but the point to which the atoms were dragged", "energy_eV": 2.13, "lengths_Å": {"Br160–H159": 1.43, "Sn10–H159": 3.34, "Ge11–Br160": 4.49}}, {"state": "the surface after the step", "is": "a minimum", "stiff_vibrations_per_cm": [2046, 2050], "bonded_neighbours_Å": {"Sn10": "Ge26 2.64, Ge22 2.64, Ge9 2.70", "Ge11": "Ge23 2.46, Ge27 2.46, Ge12 2.52"}, "loewdin_charges_e": {"Sn10": 0.21, "Ge11": 0.02, "mean of all atoms": 0.03}, "moments_muB": {"cell": 0.0, "Ge11": -0.54, "Sn10": 0.53}, "gap_eV": {"r²SCAN+rVV10": 0.72, "HSE06-D3(BJ)": 1.02}, "band_edges_from_the_vacuum_eV": {"r²SCAN+rVV10": {"highest_filled": -4.98, "lowest_empty": -4.26}, "HSE06-D3(BJ)": {"highest_filled": -5.13, "lowest_empty": -4.11}}, "dipole_e_Å": 0.18}, {"state": "the leaving gas", "is": "a molecule of HBr", "lengths_Å": {"Br160–H159": 1.42}, "stiff_vibrations_per_cm": [2636], "bonded_neighbours_Å": {"H159": "Br160 1.42", "Br160": "H159 1.42"}, "loewdin_charges_e": {"H159": 0.22, "Br160": -0.14, "mean of all atoms": 0.04}, "homo_lumo_gap_eV": {"r²SCAN+rVV10": 6.8, "HSE06-D3(BJ)": 7.32}}]}, "structures": {"about": "Positions in Å of the reacting groups and the atoms that hold them, with the vacuum along +z. The slab is periodic in its plane, so two bonded atoms may be printed a cell apart. The minima and saddles are r²SCAN+rVV10's.", "the path's start": "Ge9 0.62 8.00 15.39; Sn10 3.28 8.00 15.55; Ge11 8.77 8.00 15.26; Ge12 11.28 8.00 15.33; Ge22 3.91 5.94 14.08; Ge23 8.11 5.97 14.05; Ge26 3.91 10.07 14.08; Ge27 8.11 10.03 14.05; H159 3.88 8.00 17.16; Br160 7.92 8.01 17.45", "the surface after the step": "Ge9 0.59 8.00 15.40; Sn10 3.29 8.00 15.62; Ge11 8.75 8.00 15.36; Ge12 11.26 8.00 15.33; Ge22 3.92 5.95 14.08; Ge23 8.11 6.00 14.07; Ge26 3.92 10.05 14.09; Ge27 8.11 10.00 14.07"}, "notes_on_the_results": {"doubts": ["A further relaxation, which began with an unpaired electron on each lone dangling bond, lowered the surface after the step by 0.10 eV in r²SCAN+rVV10, and the values use that form. The way to it wasn't calculated, and any other state with two such bonds may be too high by about as much.", "The products apart have unpaired spins, which the path's end lacks, and the stretch on which those unpair wasn't calculated."]}, "run_times": ["relaxations with the learned potential PET-MAD and D3(BJ) (160 atoms): 48 s on 8 vCPUs (AMD EPYC).", "search for the step's paths with the learned potential PET-MAD and D3(BJ) (160 atoms): 526 s on 16 vCPUs (Intel Xeon).", "r²SCAN+rVV10 relaxation in our DFT code, with the learned potential PET-MAD choosing the steps, 6 runs (158 to 160 atoms): 151 to 683 s each on 16 vCPUs (AMD EPYC, Intel Xeon).", "r²SCAN+rVV10 single point in our DFT code, with a search for lower electronic states, 8 runs (158 to 160 atoms): 258 to 1,072 s each on 16 vCPUs (AMD EPYC, Intel Xeon, Intel Xeon 6975P-C).", "r²SCAN+rVV10 search for saddles and their ends in our DFT code, with the learned potential PET-MAD choosing the steps (160 atoms): 28,248 s on 16 vCPUs (Intel Xeon).", "r²SCAN+rVV10 relaxation of a molecule in our DFT code, with the learned potential PET-MAD choosing the steps (2 atoms): 15 s on 8 vCPUs (AMD EPYC).", "r²SCAN+rVV10 single point of a molecule in our DFT code, with a search for lower electronic states, 2 runs (2 atoms): 22 to 23 s each on 8 vCPUs (AMD EPYC 9755, Intel Xeon).", "rev-vdW-DF2 single point of a molecule in our DFT code, with a search for lower electronic states (2 atoms): 15 s on 8 vCPUs (AMD EPYC 9755).", "RPBE single point of a molecule in our DFT code, with a search for lower electronic states (2 atoms): 7 s on 8 vCPUs (AMD EPYC 9755).", "HSE06-D3(BJ) single point of a molecule in our DFT code, with a search for lower electronic states (2 atoms): 13 s on 8 vCPUs (AMD EPYC 9755).", "rev-vdW-DF2 single point in our DFT code, with a search for lower electronic states, 2 runs (158 to 160 atoms): 297 to 1,052 s each on 16 vCPUs (Intel Xeon).", "RPBE single point in our DFT code, with a search for lower electronic states, 2 runs (158 to 160 atoms): 329 to 410 s each on 16 vCPUs (AMD EPYC, Intel Xeon).", "HSE06-D3(BJ) single point in our DFT code, with a search for lower electronic states, 2 runs (158 to 160 atoms): 39 s each on one H100.", "r²SCAN+rVV10 single point in our DFT code, with a search for lower electronic states, 2 runs (158 to 160 atoms): 702 to 721 s each on 60 vCPUs (AMD EPYC).", "r²SCAN+rVV10 force constants by finite differences in our DFT code, 2 runs (158 to 160 atoms): 2,444 to 8,543 s each on 16 vCPUs (Intel Xeon).", "r²SCAN+rVV10 force constants by finite differences in our DFT code (2 atoms): 27 s on 8 vCPUs (AMD EPYC 9755)."]}